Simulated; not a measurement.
{"formula": "KTl3Cl4", "space_group": "Cmmm", "property": "electric field gradients and quadrupole couplings", "method": {"name": "r²SCAN+rVV10", "program": "dft", "known_error": "In our tests on 74 crystals, 83 quadrupole couplings of various elements lay typically 10% from the measured ones, and within 25% four times in five, though small ones can be far off."}, "notes": ["The gradients are for atoms at rest. Vzz is the tensor's principal value of largest size. A coupling is the size of eQVzz/h, for the isotope's tabulated quadrupole moment Q (Stone, IAEA, INDC(NDS)-0833, 2021). A site's number counts its element's sites in the structure's order.", "Spin–orbit coupling is left out, which can move the gradients at and beside Tl. In our tests it moved some heavy elements' by next to nothing, and Bi's in Bi₂Se₃ by over half.", "We haven't compared a gradient at Tl1 and Tl2 with measurement, so the known error doesn't cover it.", "The remaining notes are on the crystal's structure and ground state.", "Without spin–orbit coupling, the gap in r²SCAN+rVV10 of a halide of Tl or Pb is typically about 10% too narrow.", "With spin–orbit coupling a gap in r²SCAN+rVV10 is usually too narrow, so it needn't be nearer the real one than the gap without."], "structure": {"cell": {"a": 8.995, "b": 12.664, "c": 4.46}, "sites": [["K", "2a", 0, 0, 0], ["Tl", "2b", 0.5, 0, 0], ["Tl", "4f", 0.25, 0.25, 0.5], ["Cl", "4h", 0.2428, 0, 0.5], ["Cl", "4i", 0, 0.2459, 0]], "relaxed_in": "r²SCAN+rVV10", "starting_structure": "a calculated one from the Alexandria database"}, "values": {"sites": {"K": {"Vzz_1e21_V_per_m2": 0.08, "asymmetry": 0.5, "isotope": "39K", "quadrupole_coupling_size_MHz": 0.117, "highest_NQR_line_MHz": 0.061}, "Tl1": {"Vzz_1e21_V_per_m2": -0.87, "asymmetry": 0.16}, "Tl2": {"Vzz_1e21_V_per_m2": -1.02, "asymmetry": 0.38}, "Cl1": {"Vzz_1e21_V_per_m2": 1.01, "asymmetry": 0.29, "Vzz_axis": "along b (towards a neighbouring Tl)", "isotope": "35Cl", "quadrupole_coupling_size_MHz": 1.99, "highest_NQR_line_MHz": 1.01}, "Cl2": {"Vzz_1e21_V_per_m2": -0.98, "asymmetry": 0.12, "Vzz_axis": "along b (along its bonds to K and Tl)", "isotope": "35Cl", "quadrupole_coupling_size_MHz": 1.94, "highest_NQR_line_MHz": 0.972}}}, "ground_state": {"method": "r²SCAN+rVV10", "program": "dft", "energy_above_hull_meV_per_atom": 29, "magnetic_order": "none"}, "notes_on_the_results": {"notes": ["By Löwdin's projections, Cl1's p orbital along the axis of Vzz holds 1.82 electrons, and the two across it 1.87 each on average; Cl2's p orbital along the axis of Vzz holds 1.87 electrons, and the two across it 1.81 each on average. These counts move charge from anions to cations, so they compare only between sites with like neighbours, and to about 0.03 electron. In our tests an imbalance of under 0.2 electron followed the gradient poorly."]}, "run_times": {"this_property": ["r²SCAN+rVV10 single point with electric field gradients (8 atoms, 144 k-points): 18 s on 4 vCPUs (Intel Xeon).", "r²SCAN+rVV10 single point (8 atoms, 144 k-points): 17 s on 4 vCPUs (Intel Xeon).", "Together these used 2.3 vCPU-minutes."]}}